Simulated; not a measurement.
{"formula": "Sr(OH)2", "space_group": "Pnma", "property": "relaxed structure and ground state", "method": {"name": "revPBE+D3", "program": "dft", "in_general": "The crystal is relaxed with density functional theory in a plane-wave PAW code, using revPBE+D3, with spin. That is revPBE, a GGA functional, with the D3(BJ) correction for dispersion forces. DFT starts from a learned potential's guess (PET-MAD or PET-OMat) where that lies near the starting structure, and from the starting structure too where the guess goes far. A few collinear magnetic orders are tried wherever a moment survives, and the relaxation keeps the starting symmetry unless such an order lowers it. All this is at 0 K, for perfectly ordered crystals, without zero-point energy, spin–orbit coupling or a Hubbard U."}, "structure": {"cell": {"a": 9.866, "b": 3.917, "c": 6.028}, "sites": [["Sr", "4c", 0.1586, 0.25, 0.1056], ["O", "4c", 0.3764, 0.25, 0.8769], ["O", "4c", 0.3927, 0.25, 0.3493], ["H", "4c", 0.4064, 0.25, 0.188], ["H", "4c", 0.4748, 0.25, 0.8804]], "relaxed_in": "revPBE+D3", "starting_structure": "a calculated one from the Materials Project", "before_relaxation": {"space_group": "Pnma", "cell": {"a": 9.838, "b": 3.913, "c": 6.011}, "sites": [["Sr", "4c", 0.1595, 0.25, 0.1024], ["O", "4c", 0.3752, 0.25, 0.8731], ["O", "4c", 0.3937, 0.25, 0.3457], ["H", "4c", 0.4079, 0.25, 0.1849], ["H", "4c", 0.4735, 0.25, 0.8713]]}}, "values": {"volume_Å3_per_atom": 11.65, "density_g_per_cm3": 3.47, "formation_energy_eV_per_atom": -1.862, "band_gap_eV": 4.42, "least_direct_gap_eV": 4.58, "magnetic_order": "none"}, "notes_on_the_results": {"notes": ["Relaxed Sr(OH)₂: space group Pnma, 20 atoms in the primitive cell, 11.65 Å³ per atom, 3.47 g/cm³", "Neighbours: Sr has 7 O at 2.55 to 2.74 Å. O1 has 1 H at 0.97 Å and 3 Sr (1 at 2.55 and 2 at 2.58 Å). O2 has 1 H at 0.98 Å and 4 Sr (2 at 2.55, 1 at 2.64 and 1 at 2.74 Å). H1 has 1 O at 0.98 Å, and faces 1 O at 1.90 Å (O–H···O 163°). H2 has 1 O at 0.97 Å, and faces 2 O at 2.73 Å (O–H···O 118°, beyond van der Waals contact). The shortest Sr–Sr distance is 3.91 Å.", "Formation energy: −1.862 eV per atom, from fcc Sr (space group Fm-3m), O₂ molecules and H₂ molecules.", "Magnetism: no moments survive from a start with parallel spins.", "Band gap (revPBE+D3): 4.42 eV, indirect, from the zone-boundary point k = (0, 0, 0.5) to Γ. The least direct gap is 4.58 eV, at Γ. Here k is in the reciprocal axes of the conventional cell."]}, "run_times": {"this_calculation": ["revPBE+D3 single point, 2 runs (20 atoms): 6 s (40 k-points, spin-polarised) and 6 s (168 k-points) on 4 vCPUs (AMD EPYC).", "revPBE+D3 relaxation (20 atoms, 40 k-points, 8 steps): 8 s on 4 vCPUs (AMD EPYC).", "revPBE+D3 single point with band energies, 3 runs (20 atoms, 40 k-points): from 5 s (bands at 15 k-points) to 9 s (bands at 78 k-points) on 4 vCPUs (AMD EPYC), summing to 19 s.", "s-dftd3, D3 dispersion energies at several volumes (20 atoms): 1 s on 4 vCPUs (Intel Xeon).", "Together these used 2.7 vCPU-minutes."]}}